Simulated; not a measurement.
{"material": "amorphous SiO₂/largely crystalline HfO₂ with an oxide layer of 75% Zr and 25% Lu", "family": "dipole layers between amorphous silica and largely crystalline hafnia", "design": {"dopant": "Zr", "codopant": "Lu", "share": 25}, "added_cations_1e14_per_cm2": {"Lu": 1.81, "Zr": 5.44}, "method": "Learned potentials made this structure. NEP89 quenched the two films, and PET-MAD relaxed them, and then, with every mass set to 25 u, melted the middle of the stack at 5000 K, held it at 3200 K for 4.5 ps, cooled it to 1400 K in 9 ps and then to 100 K, and relaxed it. r²SCAN at 500 eV (PAW, Γ point, dipole correction) then relaxed it for up to 12 steps, towards 0.12 eV/Å. Atoms tagged 0 stayed where the potentials put them, and those tagged 2 moved as one body. The undoped stacks' and crystalline oxides' values were calculated beforehand in the DFT code, with the same PAW files. A threshold shift is the vacuum step of a blank, which is the same stack with a layer of HfO₂, less this stack's.", "check_against_measurements": "This method missed its check: for six elements, differences between mean shifts were 0.32 V off, where 0.25 was allowed and predicting no change gives 0.44. That supports a large change's direction, and not its size. The other quantities are unchecked. No measured shift was compared for Lu. No measured shift was compared for Zr.", "limits": "There is no silicon channel, gate metal or fixed charge, and the layer was put at the interface by hand. The potentials have no explicit long-range electrostatics. PET-MAD's energies favour large dipoles more than r²SCAN's do, so it probably exaggerates differences between layers. The slab's free faces can set its gap. The melt's height is fixed by an assumed volume for each oxide, which the added thickness mostly repeats.", "note": "This is one small glass. Its step scatters from glass to glass by 0.6 to 1.2 V, depending on the layer, so only the mean of many is a prediction. A state's shares are as the DFT code divides it among the atoms, and another division would give other shares.", "zero_of_the_shifts": "The blank only adds HfO₂ to HfO₂, which should shift nothing, yet its vacuum step lies 0.26 ± 0.05 V from that of the stack with no layer, for an unknown cause. So the zero of these shifts is unsure by about that much, and those from the blank were mostly more negative than the measured ones. This layer's mean shift is negative from the blank and positive from the stack with no layer, so the calculation doesn't show which way it moves a threshold.", "threshold_shift_of_all_cells_V": {"mean": -0.093, "standard_error": 0.061, "cells": 127, "mean_from_the_stack_with_no_layer": 0.165}, "r2SCAN": {"vacuum_step_hafnia_less_silica_eV": 0.403, "slab_gap_eV": 3.726, "highest_filled_state_shares": {"O": 0.96, "Si": 0.0, "Hf": 0.04, "Zr": 0.0, "Lu": 0.0}, "lowest_empty_state_shares": {"O": 0.37, "Si": 0.0, "Hf": 0.16, "Zr": 0.47, "Lu": 0.0}, "threshold_shift_V": -0.95, "largest_force_left_eV_per_angstrom": 0.117, "dopants": {"Lu": {"effective_coordination_number": 6.04, "oxygen_bond_angstrom": 2.245, "share_of_its_oxygens_on_Si": 0.62, "share_of_its_oxygens_on_Hf": 0.54}, "Zr": {"effective_coordination_number": 5.08, "oxygen_bond_angstrom": 2.066, "share_of_its_oxygens_on_Si": 0.33, "share_of_its_oxygens_on_Hf": 0.67}}, "Si_O_Si_bridges": 39, "oxygens_on_one_Si": 17, "O_O_bonds": 0}, "structure_from_the_learned_potentials": {"cell_angstrom": [10.5, 10.5, 29.0], "elements": "O O Si Si O O O O O Si O O O Si Si Si O O Si O Si O O Si O Si O Si O O O O O O O Si Si O Si O Si Si Si O O O Si Si O Si O O O O Si O O Si O O O O O O Si O O O O O Si O Hf O O O O Hf Hf Hf O O O O O Hf O Hf O Hf O O O O Hf Hf O O Hf O O O Hf Hf Hf O O O O Hf O O Hf O O Hf Hf O O O O O O O O Hf O Hf O O O O Hf O O O Hf Hf O Hf O O Hf O O O O O Zr O O O Lu O O O Zr O O O Zr Zr Lu O O Zr Zr", "tags": "01011100010100111110101100111011011000000010000101000001101110110101001122121222111121212111222212121112122211222112112212211112111212212221121211111111111111111111111", "positions_angstrom": [[4.548, 9.423, 6.162], [9.719, 3.39, 9.384], [1.286, 8.733, 8.772], [0.69, 2.45, 9.71], [4.409, 4.857, 13.304], [3.697, 0.433, 10.239], [8.358, 1.677, 8.333], [8.595, 7.397, 7.626], [8.01, 4.345, 7.438], [4.413, 6.658, 10.159], [7.079, 8.586, 5.673], [0.665, 1.577, 11.023], [4.397, 6.359, 8.549], [4.321, 5.8, 7.053], [6.54, 7.974, 13.67], [3.145, 9.52, 10.809], [8.853, 8.303, 10.139], [7.474, 4.142, 11.101], [8.96, 4.485, 10.649], [0.946, 1.65, 8.315], [9.369, 7.195, 9.05], [2.76, 8.645, 8.084], [5.962, 1.443, 9.579], [2.824, 4.158, 10.815], [8.089, 6.135, 5.447], [7.242, 4.876, 6.093], [4.998, 7.737, 13.515], [4.364, 1.782, 9.654], [6.822, 3.636, 13.943], [6.336, 0.711, 5.191], [4.032, 8.226, 10.454], [2.161, 4.201, 12.304], [6.229, 2.314, 7.23], [2.84, 9.686, 12.388], [3.173, 5.701, 10.607], [0.662, 1.818, 6.704], [0.393, 9.435, 6.097], [3.767, 2.085, 8.165], [6.037, 2.273, 5.632], [2.039, 2.406, 6.128], [8.977, 3.139, 7.902], [6.831, 1.205, 8.231], [8.864, 8.369, 11.751], [0.237, 0.528, 5.798], [6.647, 10.227, 7.61], [4.456, 2.57, 5.492], [3.451, 2.866, 6.747], [7.87, 7.222, 19.011], [1.895, 8.942, 5.655], [9.11, 6.619, 13.986], [9.952, 2.892, 6.619], [6.951, 3.549, 5.121], [3.434, 4.455, 7.029], [9.718, 8.455, 5.504], [8.378, 7.651, 6.039], [4.07, 3.083, 10.625], [1.723, 3.677, 9.742], [3.227, 8.516, 6.51], [7.383, 8.692, 12.43], [10.01, 4.264, 11.779], [9.741, 9.571, 12.34], [3.613, 6.975, 6.182], [5.881, 3.204, 17.792], [5.694, 6.223, 11.002], [6.135, 9.835, 6.112], [9.006, 5.77, 9.678], [0.512, 7.299, 8.948], [9.211, 3.736, 20.144], [0.296, 9.447, 7.71], [5.799, 5.492, 6.487], [2.84, 5.172, 13.507], [1.596, 9.393, 10.208], [1.509, 0.163, 22.349], [5.344, 8.917, 21.87], [9.049, 10.433, 20.221], [0.141, 0.167, 23.822], [3.58, 2.07, 19.314], [9.346, 1.913, 23.45], [1.508, 7.163, 22.348], [9.346, 8.912, 23.452], [0.396, 1.627, 18.273], [1.245, 9.464, 14.34], [3.556, 6.005, 18.608], [5.265, 0.411, 18.043], [5.389, 7.166, 23.828], [5.426, 9.119, 19.439], [8.201, 0.163, 23.878], [10.435, 5.316, 19.802], [2.621, 1.913, 22.066], [7.766, 3.937, 18.505], [1.582, 4.042, 20.073], [1.876, 1.786, 13.718], [0.142, 7.166, 23.823], [8.201, 3.664, 23.876], [4.093, 8.912, 23.453], [6.758, 7.163, 22.354], [2.22, 3.869, 17.19], [0.094, 5.419, 21.865], [3.191, 8.572, 14.223], [7.869, 1.914, 22.066], [9.786, 1.343, 13.549], [1.25, 7.14, 19.94], [5.794, 9.931, 16.344], [1.509, 3.663, 22.349], [2.427, 7.57, 18.232], [8.2, 7.162, 23.879], [5.389, 0.165, 23.827], [7.87, 5.414, 22.065], [9.462, 7.926, 14.874], [2.514, 2.362, 15.549], [7.872, 8.913, 22.066], [5.39, 3.665, 23.828], [4.093, 5.413, 23.454], [0.251, 2.886, 15.721], [3.391, 9.191, 19.106], [4.094, 1.912, 23.455], [5.617, 1.882, 19.486], [9.158, 6.909, 20.048], [0.094, 8.918, 21.866], [5.343, 5.418, 21.871], [0.781, 6.756, 17.059], [0.141, 3.665, 23.821], [2.948, 3.664, 23.876], [6.948, 8.892, 14.924], [5.77, 8.423, 17.62], [9.81, 1.689, 19.968], [7.224, 0.933, 15.659], [6.758, 0.162, 22.355], [6.377, 0.181, 20.262], [6.572, 3.523, 20.177], [9.978, 4.59, 17.944], [2.949, 0.163, 23.877], [0.533, 4.897, 16.318], [0.094, 1.918, 21.864], [2.622, 8.914, 22.062], [9.74, 10.393, 16.092], [9.345, 5.413, 23.451], [6.757, 3.664, 22.354], [5.342, 1.919, 21.87], [9.446, 1.759, 16.818], [1.147, 0.228, 20.264], [2.948, 7.163, 23.876], [2.291, 0.467, 18.614], [2.621, 5.414, 22.064], [7.374, 6.481, 13.829], [2.588, 8.213, 16.216], [0.938, 9.241, 18.11], [9.392, 6.961, 12.404], [6.258, 4.944, 12.572], [2.32, 0.796, 16.688], [8.178, 3.392, 16.498], [4.355, 9.935, 15.09], [0.213, 3.31, 13.477], [4.426, 2.551, 15.439], [9.845, 5.314, 14.587], [2.017, 4.42, 14.725], [0.513, 8.735, 16.088], [2.479, 6.722, 13.625], [6.644, 7.571, 20.05], [7.536, 5.887, 18.207], [3.154, 4.093, 18.866], [0.895, 0.322, 12.718], [8.617, 10.194, 14.296], [8.305, 1.856, 18.53], [8.615, 8.479, 18.3], [10.123, 8.892, 19.74], [6.377, 2.8, 15.681]]}, "structure_after_r2SCAN": {"cell_angstrom": [10.5, 10.5, 29.0], "elements": "O O Si Si O O O O O Si O O O Si Si Si O O Si O Si O O Si O Si O Si O O O O O O O Si Si O Si O Si Si Si O O O Si Si O Si O O O O Si O O Si O O O O O O Si O O O O O Si O Hf O O O O Hf Hf Hf O O O O O Hf O Hf O Hf O O O O Hf Hf O O Hf O O O Hf Hf Hf O O O O Hf O O Hf O O Hf Hf O O O O O O O O Hf O Hf O O O O Hf O O O Hf Hf O Hf O O Hf O O O O O Zr O O O Lu O O O Zr O O O Zr Zr Lu O O Zr Zr", "tags": "01011100010100111110101100111011011000000010000101000001101110110101001122121222111121212111222212121112122211222112112212211112111212212221121211111111111111111111111", "positions_angstrom": [[4.548, 9.423, 6.162], [9.741, 3.397, 9.361], [1.286, 8.733, 8.772], [0.73, 2.499, 9.69], [4.465, 4.862, 13.197], [3.714, 0.426, 10.178], [8.358, 1.677, 8.333], [8.595, 7.397, 7.626], [8.01, 4.345, 7.438], [4.478, 6.674, 10.146], [7.079, 8.586, 5.673], [0.763, 1.644, 11.008], [4.397, 6.359, 8.549], [4.321, 5.8, 7.053], [6.672, 7.972, 13.666], [3.197, 9.516, 10.772], [8.87, 8.342, 10.098], [7.478, 4.128, 11.03], [8.964, 4.487, 10.616], [0.946, 1.65, 8.315], [9.373, 7.202, 9.046], [2.76, 8.645, 8.084], [5.973, 1.454, 9.578], [2.847, 4.186, 10.772], [8.089, 6.135, 5.447], [7.242, 4.876, 6.093], [5.137, 7.692, 13.506], [4.374, 1.788, 9.646], [6.903, 3.691, 13.865], [6.336, 0.711, 5.191], [4.102, 8.244, 10.408], [2.171, 4.244, 12.248], [6.229, 2.314, 7.23], [2.966, 9.703, 12.348], [3.247, 5.72, 10.61], [0.662, 1.818, 6.704], [0.393, 9.435, 6.097], [3.767, 2.085, 8.165], [6.037, 2.273, 5.632], [2.039, 2.406, 6.128], [8.977, 3.139, 7.902], [6.831, 1.205, 8.231], [8.964, 8.409, 11.71], [0.237, 0.528, 5.798], [6.647, 10.227, 7.61], [4.456, 2.57, 5.492], [3.451, 2.866, 6.747], [7.964, 7.318, 18.879], [1.895, 8.942, 5.655], [9.248, 6.646, 13.905], [9.952, 2.892, 6.619], [6.951, 3.549, 5.121], [3.434, 4.455, 7.029], [9.718, 8.455, 5.504], [8.378, 7.651, 6.039], [4.067, 3.083, 10.602], [1.747, 3.745, 9.672], [3.227, 8.516, 6.51], [7.496, 8.711, 12.42], [10.008, 4.289, 11.747], [9.848, 9.616, 12.258], [3.613, 6.975, 6.182], [5.99, 3.287, 17.668], [5.796, 6.268, 10.93], [6.135, 9.835, 6.112], [9.01, 5.775, 9.653], [0.512, 7.299, 8.948], [9.301, 3.838, 20.033], [0.296, 9.447, 7.71], [5.799, 5.492, 6.487], [2.909, 5.214, 13.427], [1.633, 9.38, 10.205], [1.611, 0.264, 22.229], [5.446, 9.018, 21.75], [9.155, 10.533, 20.102], [0.243, 0.268, 23.702], [3.693, 2.124, 19.179], [9.448, 2.014, 23.329], [1.61, 7.264, 22.228], [9.448, 9.012, 23.332], [0.483, 1.68, 18.143], [1.374, 9.51, 14.279], [3.651, 6.063, 18.524], [5.416, 0.485, 17.923], [5.491, 7.267, 23.708], [5.528, 9.21, 19.365], [8.303, 0.264, 23.757], [10.531, 5.41, 19.702], [2.723, 2.014, 21.945], [7.868, 4.043, 18.385], [1.676, 4.117, 19.954], [1.997, 1.828, 13.648], [0.244, 7.267, 23.702], [8.303, 3.764, 23.756], [4.196, 9.012, 23.333], [6.86, 7.264, 22.234], [2.307, 3.906, 17.108], [0.196, 5.52, 21.744], [3.319, 8.599, 14.183], [7.971, 2.014, 21.945], [9.906, 1.363, 13.504], [1.349, 7.229, 19.832], [5.92, 9.954, 16.279], [1.611, 3.764, 22.228], [2.558, 7.643, 18.162], [8.302, 7.263, 23.758], [5.492, 0.266, 23.706], [7.972, 5.515, 21.944], [9.61, 7.956, 14.775], [2.615, 2.406, 15.486], [7.974, 9.013, 21.946], [5.492, 3.766, 23.708], [4.195, 5.513, 23.334], [0.354, 2.929, 15.637], [3.495, 9.289, 19.012], [4.196, 2.013, 23.334], [5.745, 1.967, 19.374], [9.254, 6.996, 19.91], [0.196, 9.018, 21.745], [5.445, 5.519, 21.75], [0.933, 6.805, 16.96], [0.243, 3.765, 23.7], [3.05, 3.765, 23.756], [7.095, 8.874, 14.918], [5.843, 8.457, 17.552], [9.912, 1.791, 19.854], [7.346, 0.964, 15.562], [6.86, 0.263, 22.234], [6.49, 0.273, 20.148], [6.666, 3.619, 20.048], [10.054, 4.679, 17.839], [3.051, 0.264, 23.756], [0.645, 4.948, 16.248], [0.196, 2.019, 21.743], [2.724, 9.014, 21.942], [9.857, 10.426, 16.005], [9.447, 5.514, 23.33], [6.859, 3.764, 22.234], [5.444, 2.019, 21.75], [9.531, 1.803, 16.711], [1.242, 0.325, 20.144], [3.05, 7.264, 23.755], [2.386, 0.543, 18.513], [2.723, 5.514, 21.943], [7.522, 6.493, 13.778], [2.724, 8.268, 16.137], [1.053, 9.3, 18.015], [9.513, 6.993, 12.319], [6.325, 4.995, 12.538], [2.434, 0.812, 16.576], [8.277, 3.45, 16.379], [4.519, 9.966, 14.976], [0.308, 3.336, 13.417], [4.52, 2.616, 15.379], [9.976, 5.338, 14.492], [2.136, 4.47, 14.664], [0.63, 8.781, 16.028], [2.577, 6.77, 13.522], [6.76, 7.668, 19.941], [7.616, 5.989, 18.07], [3.263, 4.149, 18.77], [1.022, 0.348, 12.706], [8.72, 10.212, 14.233], [8.397, 1.951, 18.425], [8.713, 8.581, 18.177], [10.216, 8.988, 19.642], [6.477, 2.824, 15.608]]}, "run_times": ["melt and quench of 2 cells with the learned potential PET-MAD, 64 runs (167 atoms): 2,313 to 8,141 s each on 4 vCPUs (AMD EPYC, Intel Xeon).", "r²SCAN relaxation, 128 runs (167 atoms): 123 to 738 s each on 16 vCPUs (AMD EPYC, Intel Xeon).", "HSE06 single point, 4 runs (167 atoms): 659 to 696 s each on 16 vCPUs (AMD EPYC)."]}